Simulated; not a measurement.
{"formula": "MgScInI6", "space_group": "P312", "property": "electric field gradients and quadrupole couplings", "method": {"name": "r²SCAN+rVV10", "program": "dft", "known_error": "In our tests on 74 crystals, 83 quadrupole couplings of various elements lay typically 10% from the measured ones, and within 25% four times in five, though small ones can be far off."}, "notes": ["The gradients are for atoms at rest. Vzz is the tensor's principal value of largest size. A coupling is the size of eQVzz/h, for the isotope's tabulated quadrupole moment Q (Stone, IAEA, INDC(NDS)-0833, 2021).", "Spin–orbit coupling is left out, which can move the gradients at and beside In and I. In our tests it moved some heavy elements' by next to nothing, and Bi's in Bi₂Se₃ by over half.", "The remaining notes are on the crystal's structure and ground state.", "The gap of a halide in r²SCAN+rVV10 is typically 25 to 35% too narrow, by our tests."], "structure": {"cell": {"a": 7.458, "c": 7.325}, "sites": [["Mg", "1a", 0, 0, 0], ["Sc", "1c", "1/3", "2/3", 0], ["In", "1f", "2/3", "1/3", 0.5], ["I", "6l", 0.035, 0.3358, 0.2288]], "relaxed_in": "r²SCAN+rVV10", "starting_structure": "a calculated one from the Alexandria database"}, "values": {"sites": {"Mg": {"Vzz_1e21_V_per_m2": -0.048, "asymmetry": 0.0, "isotope": "25Mg", "quadrupole_coupling_size_MHz": 0.229, "highest_NQR_line_MHz": 0.069}, "Sc": {"Vzz_1e21_V_per_m2": -0.059, "asymmetry": 0.0, "isotope": "45Sc", "quadrupole_coupling_size_MHz": 0.315, "highest_NQR_line_MHz": 0.068}, "In": {"Vzz_1e21_V_per_m2": -0.9, "asymmetry": 0.0, "isotope": "115In", "quadrupole_coupling_size_MHz": 16.8, "highest_NQR_line_MHz": 2.81}, "I": {"Vzz_1e21_V_per_m2": -20.9, "asymmetry": 0.37, "Vzz_axis": "at 84° to its shortest bond (to Sc)", "isotope": "127I", "quadrupole_coupling_size_MHz": 348, "highest_NQR_line_MHz": 102}}}, "ground_state": {"method": "r²SCAN+rVV10", "program": "dft", "energy_above_hull_meV_per_atom": 47, "magnetic_order": "none"}, "notes_on_the_results": {"notes": ["By Löwdin's projections, I's p orbital along the axis of Vzz holds 1.90 electrons, and the two across it 1.76 each on average. These counts move charge from anions to cations, so they compare only between sites with like neighbours, and to about 0.03 electron. In our tests an imbalance of under 0.2 electron followed the gradient poorly."]}, "run_times": {"this_property": ["r²SCAN+rVV10 single point with electric field gradients (9 atoms, 5×5×5 k-mesh): 34 s on 4 vCPUs (Intel Xeon).", "r²SCAN+rVV10 single point (9 atoms, 5×5×5 k-mesh): 46 s on 4 vCPUs (Intel Xeon).", "Together these used 5.3 vCPU-minutes."]}}